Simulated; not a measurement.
{"formula": "GaAl3", "space_group": "I4/mmm", "property": "orbital make-up of the electronic states", "method": {"name": "r²SCAN, with Löwdin's projections of the states", "program": "our DFT code", "known_error": "In our tests on 61 crystals, our DFT code and VASP agreed within 0.05 eV on a centre and 1 point on a share nine times in ten, but another choice of orbitals often changes a share by 10 to 60% of itself, and typically moves a centre by 0.1 eV, or by 0.3 for an early metal's d and 0.7 for a metal's p."}, "notes": ["Our DFT code projects the states on free atoms' orbitals, made orthogonal by Löwdin's method, and our own script averages over energy, so counts and shares are approximate.", "A shell's centre is the mean energy of the middle 80% of its filled states, over all its element's atoms, and its marks are the means around their 10% and 90% points. Its count includes its share of the bonds, so a formally empty shell has one too.", "Energies are from the Fermi level, and states are counted down to −17 eV. A shell may have gaps between its marks, so its centre is a mean and needn't be a level. Weight in a distant band can pull a mark far out, and the centre too.", "Densities of states are of both spins, and are converged to about 5%, except beside narrow peaks and in dips. Those at the Fermi level are averaged over about 0.1 eV, so beside a steep edge they take in its tail.", "The rest of the states lies in shells that aren't named, such as most elements' outer s, or in no orbital, as between the atoms."], "values": {"filled_shells": {"Ga 4s": {"electrons_per_atom": 1.1, "centre_eV": -5.9, "lower_mark_eV": -10.6, "upper_mark_eV": -1.1}, "Ga 4p": {"electrons_per_atom": 2.1, "centre_eV": -4.47, "lower_mark_eV": -9.0, "upper_mark_eV": -0.9}, "Al 3p": {"electrons_per_atom": 2.0, "centre_eV": -4.71, "lower_mark_eV": -9.6, "upper_mark_eV": -0.9}}, "states_at_the_fermi_level_per_eV_per_atom": 0.37, "mean_states_per_eV_per_atom_in_ranges_from_the_fermi_level": {"−1.5 to 0 eV": 0.35, "−0.3 to 0 eV": 0.36, "0 to 0.3 eV": 0.39, "0 to 1.5 eV": 0.38}, "shares_at_the_fermi_level_percent": {"Al 3p": 46, "Ga 4p": 15, "Ga 4s": 8, "the rest": 31}, "states_at_the_fermi_level_per_eV_per_atom_of_its_element": {"Ga 4s": 0.12, "Ga 4p": 0.22, "Al 3p": 0.23}}, "structure": {"cell": {"a": 3.999, "c": 8.079}, "sites": [["Ga", "2a", 0, 0, 0], ["Al", "2b", 0, 0, 0.5], ["Al", "4d", 0, 0.5, 0.25]], "relaxed_in": "r²SCAN", "starting_structure": "a calculated one from the Alexandria database"}, "ground_state": {"method": "r²SCAN", "program": "our DFT code", "energy_above_hull_meV_per_atom": 54, "magnetic_order": "none"}, "notes_on_the_results": {"notes": ["Within 1.5 eV of the Fermi level the density of states, per eV and atom and averaged over about 0.1 eV, is highest (0.40) at +0.35 eV. Within 1.5 eV of the Fermi level it is lowest (0.32) at −1.45 eV."]}, "run_times": {"this_property": ["Our DFT code, r²SCAN single point with density of states (4 atoms, 10×10×10 k-mesh, 18×18×18 k-mesh for the density of states): 17 s on 4 vCPUs (Intel Xeon)."]}}